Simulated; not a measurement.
{"formula": "Fe2Bi3", "space_group": "R-3c", "property": "magnetic moments under pressure", "method": {"name": "r²SCAN, from cells of slightly less and more volume with the shape and atoms relaxed, at 0 K", "program": "dft", "known_error": "In our tests of r²SCAN on three strongly magnetic metals, the net moment's fall with pressure was within 12% of the measured one in two of them, but three times too small in YFe₂, and in 29 crystals whose d ln m/d ln V was 1 or more, another meta-GGA found no magnetic order in half, and typically differed by a factor of two in the rest."}, "notes": ["The values leave out spin–orbit coupling.", "The remaining notes are on the crystal's structure and ground state.", "r²SCAN can give a metal moments that are too large, or that the real one lacks, and can choose the wrong order."], "structure": {"cell": {"a": 7.046, "c": 16.691}, "sites": [["Fe", "12c", 0, 0, 0.1756], ["Bi", "18e", 0.353, 0, 0.25]], "relaxed_in": "r²SCAN", "starting_structure": "a guess, made by putting other elements into a known structure and scaling its cell"}, "values": {"log_moment_slope_with_log_volume": 0.72, "hydrostatic_bulk_modulus_GPa": 56.2}, "ground_state": {"method": "r²SCAN", "program": "dft", "energy_above_hull_meV_per_atom": 324, "magnetic_order": "antiferromagnetic"}, "notes_on_the_results": {"notes": ["With 2% less and more volume (steps of 0.02 in ln V), and the shape and atoms relaxed, in the same magnetic order, the pressure changes by +1.17 and −1.08 GPa, which is a bulk modulus of 56.2 GPa. Each 1% of volume changes a by 0.38% and c by 0.24%.", "The integral of the spin density's size, which is 1.31 μB per atom, changes by −1.49% when squeezed and by +1.40% when stretched, so d ln m/d ln V is 0.72."]}, "run_times": {"this_property": ["r²SCAN relaxation in a fixed cell, 5 runs (10 atoms, 7×7×7 k-mesh, spin-polarised): from 21 s (4 steps) to 62 s (2 steps) on 16 vCPUs, summing to 3.6 min."]}}